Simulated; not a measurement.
{"formula": "Y4Al2O9", "space_group": "P2_1/c", "property": "point defect", "of": {"defect": "interstitial Y"}, "method": {"name": "HSE06 supercell at one k-point, with the atoms held where r²SCAN left them after a search in PBEsol, and corrected for its size", "program": "VASP 6.6.1, with our DFT code for the band gap and the permittivities, and pydefect 0.10.1 for the correction", "known_error": "This sort of defect wasn't checked systematically, but donors' levels deeper than 0.1 eV were 0.3 eV from measured ones on average, and anion vacancies' 0.5 eV."}, "notes": ["Charges from +3 to −3 were calculated, in a supercell of 120 atoms whose images lie 11.2 Å apart. There, at one mean-value k-point, away from Γ, VASP relaxed 16 defect structures with PBEsol, and then, with r²SCAN, the best at each charge that the defect held. A relaxation stops, often at its first step in the second functional, once it is predicted to gain under 4 meV more in the first or 8 meV in the second, and that gain is counted. One that runs out of steps may have up to 50 meV left. The size correction (after Kumagai and Oba) uses a static permittivity of 11.9 to 15.7 by axis.", "Each charge's spin was chosen at a k-point that splits degenerate levels, and in PBEsol unless another came close there, so a higher one may be the true one. Only its likeliest places were calculated, so a lower one may have been missed. Only the nearest neighbours are listed, so longer bonds may be left out.", "The remaining notes are on the crystal's structure and ground state.", "The gap in r²SCAN is typically 20 to 30% too narrow, by our tests."], "structure": {"cell": {"a": 7.373, "b": 10.47, "c": 11.136, "beta": 108.53}, "sites": [["Y", "4e", 0.0232, 0.0956, 0.3064], ["Y", "4e", 0.1624, 0.621, 0.5845], ["Y", "4e", 0.3394, 0.1272, 0.9382], ["Y", "4e", 0.476, 0.6098, 0.2146], ["Al", "4e", 0.217, 0.1798, 0.6277], ["Al", "4e", 0.3459, 0.6777, 0.886], ["O", "4e", 0.0738, 0.2349, 0.4807], ["O", "4e", 0.0777, 0.506, 0.3932], ["O", "4e", 0.2115, 0.0171, 0.653], ["O", "4e", 0.2107, 0.7366, 0.2526], ["O", "4e", 0.2309, 0.2387, 0.2687], ["O", "4e", 0.304, 0.5185, 0.8389], ["O", "4e", 0.3628, 0.731, 0.0378], ["O", "4e", 0.4334, 0.2391, 0.6163], ["O", "4e", 0.436, 0.5074, 0.608]], "relaxed_in": "r²SCAN", "starting_structure": "a measured one from the Crystallography Open Database"}, "values": {"host_band_gap_eV": 6.04, "stable_charges": [3, 2, 1, 0, -1, -3], "further_charges_may_be_stable": true, "transition_levels": [{"charges": "+3/+2", "above_valence_band_eV": 4.79, "below_conduction_band_eV": 1.24}, {"charges": "+2/+1", "above_valence_band_eV": 4.93, "below_conduction_band_eV": 1.1}, {"charges": "+1/0", "above_valence_band_eV": 5.21, "below_conduction_band_eV": 0.83}, {"charges": "0/-1", "above_valence_band_eV": 5.36, "below_conduction_band_eV": 0.67}, {"charges": "-1/-3", "above_valence_band_eV": 5.69, "below_conduction_band_eV": 0.35}]}, "ground_state": {"method": "r²SCAN", "program": "our DFT code", "energy_above_hull_meV_per_atom": 20, "magnetic_order": "none"}, "notes_on_the_results": {"notes": ["VASP then ran HSE06 on seven of the defect's structures and on the perfect cell, with the atoms held. Those are the states that were stable in r²SCAN or might become so, and the hybrid hasn't tested any other charge. The valence-band top is the perfect cell's highest level, moved by r²SCAN's step from its k-point to the true top, and the gap of 6.0 eV is HSE06's by our DFT code.", "As the Fermi level rises through the gap, the defect's charge goes from +3 to +2, then +1, then 0, then −1, then −3. (+3/+2) lies 4.79 eV above the valence-band top and 1.24 eV below the conduction-band bottom. (+2/+1) lies 4.93 eV above the valence-band top and 1.10 eV below the conduction-band bottom. (+1/0) lies 5.21 eV above the valence-band top and 0.83 eV below the conduction-band bottom. (0/−1) lies 5.36 eV above the valence-band top and 0.67 eV below the conduction-band bottom. (−1/−3) lies 5.69 eV above the valence-band top and 0.35 eV below the conduction-band bottom. It takes more than one electron at once, but there the charge −2 lies 0.01 eV higher, so near that a negative U isn't shown.", "Counting from the valence-band top, the study from r²SCAN's energies, in the same gap, has (+3/+2) at 4.74 eV; (+2/+1) at 4.99 eV; (+1/0) at 5.19 eV; (0/−1) at 5.42 eV; (−1/−2) at 5.70 eV; (−2/−3) at 5.74 eV.", "At a charge of +3, it has 6 O at 2.13 to 2.41 Å. At a charge of +2, with one unpaired electron and 78% of the atoms' spin on two Y, it has 6 O at 2.17 to 2.42 Å, and one Y atom has moved 0.7 Å away from it. At a charge of +1, it has 6 O at 2.17 to 2.41 Å, and one Y atom has moved 0.7 Å away from it. At a charge of 0, with one unpaired electron and 47% of the atoms' spin on one Y, it has 6 O at 2.14 to 2.36 Å, and one Y atom has moved 0.8 Å away from it. At a charge of −1, it has 6 O at 2.15 to 2.37 Å, and one Y atom has moved 0.7 Å away from it.", "The charges +2 and 0 are stable by 0.08 eV at most, which is within this method's error, so they may not all be stable. In the study in r²SCAN, the last electron at a charge of −3 is bound hardly more deeply, if at all, than one that traps itself in the perfect crystal, which gains perhaps 0.40 eV with its self-interaction avoided. So it may belong or pass to the host, and that charge may not be stable. HSE06 often makes so wide a gap too narrow, by a few tenths of an eV or, in the widest, by over 2 eV, so levels may lie further from one edge or both than is given, and one just inside the true gap may be missed."]}, "run_times": {"this_property": ["Our DFT code, r²SCAN single point (60 atoms, 12 k-points): 19 s on 4 vCPUs (AMD EPYC 9R45).", "Our DFT code, HSE06 single point with band energies (60 atoms, 6 k-points, bands at 1 k-point): 3.1 min on 32 vCPUs (AMD EPYC).", "Our DFT code, r²SCAN single point with band energies (60 atoms, 24 k-points, bands at 4 k-points): 19 s on 16 vCPUs (AMD EPYC).", "Our DFT code, r²SCAN DFPT Γ-point phonons, permittivity and Born charges with their ground state (60 atoms, 12 k-points, further k-points of its own for the field's response): 4.7 min on 16 vCPUs (AMD EPYC).", "pydefect, finite-size charge corrections, 26 runs: 2 to 3 s each on 4 vCPUs, summing to 61 s.", "Its runs, timed or not, include those on the perfect crystal, and the semilocal search for the defect's structures."]}}